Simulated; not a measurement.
{"formula": "MnRh2IrO8", "space_group": "Cmmm", "property": "magnetocrystalline anisotropy and orbital moments", "method": {"name": "r²SCAN with spin–orbit coupling, by second variation with a local stand-in for r²SCAN's exchange–correlation kernel in the spins' response", "program": "dft", "known_error": "On 20 ferromagnetic metals in our tests, given their measured structures and orders, it had the measured easy direction for 15 and the anisotropy constant within a factor of two for 10, but another order can reverse its sign."}, "notes": ["These values belong to the calculated collinear order, which may well not be the real one, and another order would have others.", "The finest k-mesh has 2,880 points, with 77 empty bands and a smearing of 0.1 eV.", "An element's sites are numbered as they come in the structure.", "The remaining notes are on the crystal's structure and ground state.", "r²SCAN+U can choose the wrong magnetic order, or give one to a crystal that really has none."], "caution": "The crystal's structure or ground state is in some doubt; see the notes after the results.", "structure": {"cell": {"a": 6.317, "b": 6.342, "c": 6.104}, "sites": [["Mn", "2a", 0, 0, 0], ["Rh", "4l", 0, 0.5, 0.247], ["Ir", "2d", 0, 0, 0.5], ["O", "4g", 0.3004, 0, 0], ["O", "4h", 0.3023, 0, 0.5], ["O", "8n", 0, 0.1896, 0.2432]], "relaxed_in": "r²SCAN+U (U = 1.7 eV on Mn)", "starting_structure": "a calculated one from the Alexandria database"}, "values": {"anisotropy_constant_MJ_per_m3": null}, "ground_state": {"method": "r²SCAN+U", "program": "dft", "energy_above_hull_meV_per_atom": 20, "magnetic_order": "ferrimagnetic"}, "notes_on_the_results": {"notes": ["None of the figures below is given as a value, since it is an oxide or a halide that comes out as a metal, which is often false and then spoils the anisotropy.", "Spin–orbit coupling is added to the collinear state by second variation. In r²SCAN the spin moments within atomic spheres are Mn 2.45, Rh −0.15, Ir −0.27, O2 −0.07, O3 −0.07 μB. This calculation leaves out the U, so its moments and gap differ from the ground state's. The net spin moment gives μ₀M = 0.15 T.", "The easiest direction comes out as b. Spins along c cost 1.01 meV per magnetic atom more, and along a, the hardest, 2.87. The barrier between the first two is K = 1.32 MJ/m³, to within about 0.30 from the k-points and their smearing.", "Orbital moments within atomic spheres, in second variation, with the spins along b and then along c, and positive where parallel to the atom's spin: Mn −0.022 and 0.001; Rh 0.019 and 0.025; Ir 0.005 and 0.014; O2 0.003 and 0.008; O3 0.007 and 0.004 μB.", "The remaining notes are on the crystal's structure and ground state.", "The crystal comes out as a metal with its U, which suits insulators: a U favours moments, and an order of charges or orbitals that would open a gap can be missed."]}, "run_times": {"this_property": ["r²SCAN single point with force-theorem magnetic anisotropy, 2 runs (12 atoms, 360 k-points, spin-polarised): 50 s and 98 s (2,880-point k-mesh for the non-self-consistent bands) on 16 vCPUs (AMD EPYC).", "pymatgen, Ewald sums of magnetic dipoles: 2 s on 4 vCPUs (AMD EPYC).", "Together these used 40 vCPU-minutes."]}}